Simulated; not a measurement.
{"material": "amorphous Si₇₈La₂₂ oxynitride with 47% N", "family": "silicate glasses and oxynitrides", "design": {"base": "Si", "second": "La", "second_percent": 22, "third": null, "third_percent": 0, "fourth": null, "fourth_percent": 0, "nitrogen": 47}, "nominal_atomic_percent": {"La": 8.69, "N": 28.43, "O": 32.05, "Si": 30.83}, "method": "One cell of this glass, which learned potentials quenched from the melt and DFT then relaxed. One cell's values scatter about the glass's. Springs kept the hot anions from pairing. So fast a quench leaves more disorder than a real glass has, and the composition may really crystallise or unmix. VASP then calculated the cells in r²SCAN+rVV10 at one k-point, without spin. A cell counts as relaxed if no force is over 0.15 eV/Å. A learned potential proposes how the ions follow a strain or a field, and directions in which it slides are pinned. That can leave one cell's modulus a fifth too high. The moduli are Voigt's averages, an upper bound. Neighbours are counted within 1.32 times the cation's usual distance to its three nearest anions, and their means are over the cations. The mean bond length averages each kind of bond's median. The formation energy is from the elements' crystals and molecules, whose runs had their own cutoff and k-meshes, with no correction. The electrons' responses are plain r²SCAN's. The spectrum is of independent electrons on a finer mesh, with the empty bands raised by HSE06's shift. Tauc's line is fitted where α is 30,000 to 200,000 per cm, and no gap is given where it ends well below the cells' lowest transitions. The index is at 633 nm, from ε∞ in a finite field, with that spectrum's dispersion.", "check_against_measurements": {"summary": "Against measurements on dense films and bulk glasses of oxides and oxynitrides, this method's mean error, and its root-mean-square error in a change, were: density 1% low and 5% (45 cases); Young's modulus 18% low and 21% (29 cases); index 1% high and 3% (34 cases); dielectric constant κ 3% low and 37% (76 cases); Tauc gap 13% low and 23% (31 cases, and 1 with no value). Over amorphous materials of all sorts, they were 1% high and 2% for 50 bond lengths, and 1% high and 13% for 53 coordination numbers. No formation energy or thermal conductivity was compared.", "properties": {"density": {"bar": "met", "least_change_taken_as_resolved": "12%"}, "Young's modulus": {"bar": "missed, with an error in a change of 21% (23% among films), against a bar of 11% and 64% for predicting no change", "least_change_taken_as_resolved": "26%"}, "refractive index": {"bar": "missed, with an error in a change of 4.1% among films, against a bar of 3.5% and 19% for predicting no change", "least_change_taken_as_resolved": "7%"}, "dielectric constant κ": {"bar": "missed, with an error in a change of 37% (45% among films), against a bar of 15% and 90% for predicting no change", "least_change_taken_as_resolved": "57%"}, "Tauc gap": {"bar": "missed, with an error in a change of 23%, against a bar of 9% and 39% for predicting no change", "least_change_taken_as_resolved": "26%"}, "mean bond length": {"bar": "missed, with an error in a change of 2.7% among films, against a bar of 2% and 22% for predicting no change", "least_change_taken_as_resolved": "4%"}, "mean coordination number": {"bar": "missed, with an error in a change of 13% (15% among films), against a bar of 10% and 69% for predicting no change", "least_change_taken_as_resolved": "17%"}}}, "atoms_in_the_cell": {"La": 8, "N": 28, "O": 32, "Si": 31}, "density_g_per_cm3": 3.682, "youngs_modulus_gpa": 118.226, "mean_coordination": 4.487, "mean_bond_length_angstrom": 1.946, "formation_energy_ev_per_atom": -2.213, "static_dielectric_constant": 9.745, "refractive_index": 1.87, "tauc_gap_ev": 4.769, "bulk_modulus_gpa": 96.48, "shear_modulus_gpa": 45.62, "electronic_dielectric_constant": 3.415, "hse06_gap_between_levels_at_gamma_ev": 4.495, "failures": [], "structure_from_the_learned_potential": {"cubic_cell_side_angstrom": 10.923, "positions_angstrom": {"La": [[5.16, 5.626, 6.333], [7.635, 10.861, 3.697], [3.623, 10.044, 6.66], [2.759, 0.966, 0.527], [5.187, 8.324, 1.555], [7.762, 9.245, 7.487], [3.231, 4.482, 1.866], [0.367, 7.739, 6.748]], "N": [[8.95, 7.204, 2.792], [2.412, 8.297, 8.31], [7.977, 9.833, 9.773], [1.27, 1.74, 2.308], [4.725, 6.517, 8.49], [9.9, 0.231, 2.888], [6.426, 1.383, 10.036], [7.781, 0.35, 1.302], [2.846, 5.391, 9.663], [0.661, 8.386, 2.667], [10.446, 1.711, 7.669], [1.562, 8.226, 10.897], [10.717, 8.74, 9.157], [0.765, 4.021, 8.343], [5.834, 4.056, 9.466], [6.596, 5.613, 2.835], [2.262, 1.2, 6.91], [10.778, 6.272, 4.645], [7.005, 3.742, 0.881], [4.912, 5.749, 0.519], [7.751, 5.767, 4.991], [6.781, 8.395, 3.703], [1.378, 3.597, 0.302], [1.682, 10.909, 9.322], [4.55, 7.043, 4.523], [9.645, 7.854, 0.271], [9.755, 2.48, 1.171], [2.177, 8.352, 5.002]], "O": [[0.254, 10.461, 6.878], [7.276, 5.082, 7.449], [5.938, 10.742, 7.71], [7.298, 6.692, 0.629], [3.003, 7.348, 2.319], [6.168, 3.645, 4.862], [0.255, 5.911, 10.016], [4.432, 2.702, 0.55], [4.881, 9.837, 4.827], [9.267, 5.12, 1.15], [5.947, 1.393, 3.516], [8.351, 3.573, 3.203], [9.046, 7.012, 7.077], [1.108, 4.085, 5.591], [2.972, 9.751, 1.588], [10.408, 8.833, 4.722], [8.68, 0.049, 6.048], [0.557, 4.224, 2.834], [2.236, 6.022, 7.103], [1.457, 10.758, 4.109], [6.877, 2.419, 7.616], [10.709, 1.541, 4.97], [3.305, 3.791, 7.007], [6.068, 8.04, 6.39], [4.399, 1.796, 8.346], [9.565, 4.294, 6.649], [10.215, 10.693, 0.19], [2.363, 5.637, 4.01], [4.543, 1.817, 5.744], [3.977, 3.256, 3.544], [5.587, 10.005, 0.259], [8.804, 3.616, 8.97]], "Si": [[1.782, 4.418, 7.014], [1.965, 8.484, 1.59], [6.422, 5.362, 1.149], [7.233, 4.465, 3.956], [9.431, 0.7, 1.349], [6.973, 10.827, 10.824], [5.096, 2.436, 4.32], [7.516, 6.887, 3.651], [10.103, 3.369, 7.936], [10.121, 0.736, 6.258], [0.835, 5.002, 4.256], [2.97, 7.173, 4.061], [5.541, 8.375, 4.872], [1.016, 0.712, 7.909], [9.504, 9.426, 10.34], [0.355, 0.93, 3.519], [3.563, 2.171, 6.996], [1.504, 9.235, 9.425], [1.317, 4.631, 9.905], [0.111, 7.462, 10.354], [1.04, 9.233, 4.129], [3.037, 6.718, 8.487], [7.231, 3.782, 8.458], [0.438, 3.028, 1.599], [10.379, 7.52, 3.606], [5.9, 2.849, 10.785], [8.85, 6.708, 1.173], [8.593, 3.647, 1.546], [4.664, 5.376, 9.773], [5.956, 1.28, 8.385], [8.571, 5.594, 6.496]]}}, "structure_relaxed_by_dft": {"cubic_cell_side_angstrom": 10.918, "positions_angstrom": {"La": [[5.154, 5.626, 6.304], [7.632, 10.867, 3.714], [3.586, 10.065, 6.637], [2.762, 0.969, 0.554], [5.191, 8.299, 1.541], [7.727, 9.218, 7.512], [3.216, 4.502, 1.864], [0.366, 7.739, 6.747]], "N": [[8.949, 7.206, 2.785], [2.422, 8.296, 8.296], [7.981, 9.833, 9.782], [1.271, 1.758, 2.329], [4.729, 6.506, 8.478], [9.901, 0.247, 2.893], [6.424, 1.376, 10.03], [7.792, 0.34, 1.304], [2.85, 5.383, 9.657], [0.66, 8.391, 2.659], [10.424, 1.697, 7.687], [1.578, 8.207, 10.881], [10.719, 8.735, 9.154], [0.767, 4.01, 8.337], [5.833, 4.043, 9.461], [6.604, 5.601, 2.832], [2.239, 1.239, 6.915], [10.764, 6.27, 4.648], [7.003, 3.732, 0.879], [4.911, 5.739, 0.517], [7.748, 5.758, 4.988], [6.787, 8.399, 3.703], [1.39, 3.59, 0.308], [1.698, 10.904, 9.32], [4.552, 7.054, 4.499], [9.648, 7.848, 0.27], [9.757, 2.476, 1.158], [2.178, 8.36, 4.995]], "O": [[0.266, 10.451, 6.881], [7.265, 5.081, 7.443], [5.935, 10.735, 7.709], [7.288, 6.702, 0.634], [2.993, 7.343, 2.315], [6.183, 3.615, 4.863], [0.262, 5.901, 10.018], [4.425, 2.702, 0.553], [4.886, 9.849, 4.835], [9.261, 5.117, 1.14], [5.913, 1.378, 3.487], [8.356, 3.559, 3.202], [9.041, 7.011, 7.075], [1.112, 4.071, 5.582], [2.958, 9.762, 1.586], [10.404, 8.83, 4.72], [8.672, 0.023, 6.052], [0.559, 4.247, 2.822], [2.222, 6.022, 7.097], [1.451, 10.769, 4.127], [6.885, 2.414, 7.602], [10.688, 1.546, 4.991], [3.319, 3.808, 7.002], [6.059, 8.026, 6.379], [4.4, 1.803, 8.333], [9.561, 4.295, 6.65], [10.229, 10.685, 0.197], [2.363, 5.639, 4.02], [4.527, 1.815, 5.73], [3.978, 3.291, 3.55], [5.591, 9.988, 0.26], [8.796, 3.616, 8.973]], "Si": [[1.78, 4.411, 7.008], [1.961, 8.482, 1.577], [6.423, 5.353, 1.145], [7.237, 4.453, 3.956], [9.438, 0.7, 1.351], [6.98, 10.821, 10.825], [5.087, 2.434, 4.31], [7.516, 6.885, 3.645], [10.092, 3.363, 7.938], [10.107, 0.726, 6.273], [0.831, 5.004, 4.26], [2.966, 7.177, 4.06], [5.542, 8.38, 4.863], [1.014, 0.72, 7.92], [9.509, 9.421, 10.341], [0.352, 0.95, 3.538], [3.559, 2.182, 6.987], [1.512, 9.23, 9.412], [1.326, 4.62, 9.9], [0.114, 7.456, 10.345], [1.037, 9.241, 4.121], [3.04, 6.716, 8.481], [7.224, 3.78, 8.454], [0.438, 3.033, 1.603], [10.378, 7.517, 3.6], [5.897, 2.839, 10.783], [8.847, 6.707, 1.169], [8.592, 3.637, 1.537], [4.671, 5.365, 9.764], [5.957, 1.282, 8.379], [8.561, 5.59, 6.492]]}}, "run_times": ["melt and quench on the learned potential PET-MAD-S 1.6 (with VASP's single points, to correct its pressure), 6 runs (99 to 104 atoms): 3,085 to 7,212 s each on 4 vCPUs (AMD EPYC, Intel Xeon).", "r²SCAN+rVV10 relaxation in VASP, 6 runs (99 to 104 atoms): 270 to 687 s each on 16 vCPUs (AMD EPYC, Intel Xeon).", "r²SCAN response to a field in VASP, 4 runs (99 to 104 atoms): 1,511 to 1,944 s each on 16 vCPUs (AMD EPYC, Intel Xeon).", "r²SCAN+rVV10 force constants in VASP, 4 runs (99 to 104 atoms): 556 to 1,379 s each on 16 vCPUs (AMD EPYC, Intel Xeon).", "r²SCAN+rVV10 elastic constants in VASP, 6 runs (99 to 104 atoms): 833 to 2,032 s each on 16 vCPUs (AMD EPYC, Intel Xeon).", "HSE06 levels in VASP, 4 runs (99 to 104 atoms): 123 to 256 s each on 16 vCPUs (Intel Xeon).", "r²SCAN optical spectrum in VASP, 4 runs (99 to 104 atoms): 689 to 1,900 s each on 16 vCPUs (AMD EPYC, Intel Xeon)."]}